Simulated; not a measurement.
{"formula": "V12Zn3Ga", "space_group": "Pmmm", "property": "electric field gradients and quadrupole couplings", "method": {"name": "r²SCAN", "program": "dft", "known_error": "In our tests on 74 crystals, none a known magnet or with a U, 83 quadrupole couplings lay typically 10% from the measured ones, but small ones can be far off, and in four salts with nearly degenerate d orbitals Fe's Mössbauer splittings were mostly 1.6 to 3 times too large."}, "notes": ["The gradients are for atoms at rest. Vzz is the tensor's principal value of largest size. A coupling is the size of eQVzz/h, for the isotope's tabulated quadrupole moment Q (Stone, IAEA, INDC(NDS)-0833, 2021). A site's number counts its element's sites in the structure's order.", "The gradients are those of the magnetic state, whose order, uneven filling of the orbitals or slight distortion can give a site a gradient or an asymmetry that the structure's symmetry forbids. Where it makes a site's atoms differ, the largest is given. An NQR line leaves out the hyperfine field of that order, which would split it.", "The remaining notes are on the crystal's structure and ground state.", "r²SCAN can give a metal moments that are too large, or that the real one lacks, and can choose the wrong order."], "caution": "Some of these results are doubtful; see the notes after them.", "values": {"sites": {"V1": {"Vzz_1e21_V_per_m2": 2.25, "asymmetry": 0.23, "isotope": "51V", "quadrupole_coupling_size_MHz": 2.83, "highest_NQR_line_MHz": 0.604}, "V2": {"Vzz_1e21_V_per_m2": 1.87, "asymmetry": 0.17, "isotope": "51V", "quadrupole_coupling_size_MHz": 2.35, "highest_NQR_line_MHz": 0.503}, "V3": {"Vzz_1e21_V_per_m2": 2.39, "asymmetry": 0.26, "isotope": "51V", "quadrupole_coupling_size_MHz": 3.01, "highest_NQR_line_MHz": 0.64}, "V4": {"Vzz_1e21_V_per_m2": 1.5, "asymmetry": 0.58, "isotope": "51V", "quadrupole_coupling_size_MHz": 1.88, "highest_NQR_line_MHz": 0.39}, "V5": {"Vzz_1e21_V_per_m2": 2.49, "asymmetry": 0.07, "isotope": "51V", "quadrupole_coupling_size_MHz": 3.13, "highest_NQR_line_MHz": 0.671}, "Zn1": {"Vzz_1e21_V_per_m2": 1.25, "asymmetry": 0.8, "isotope": "67Zn", "quadrupole_coupling_size_MHz": 3.67, "highest_NQR_line_MHz": 1.0}, "Zn2": {"Vzz_1e21_V_per_m2": -0.36, "asymmetry": 0.51, "isotope": "67Zn", "quadrupole_coupling_size_MHz": 1.06, "highest_NQR_line_MHz": 0.303}, "Ga": {"Vzz_1e21_V_per_m2": 1.47, "asymmetry": 0.47, "Vzz_axis": "towards a neighbouring V", "isotope": "69Ga", "quadrupole_coupling_size_MHz": 6.09, "highest_NQR_line_MHz": 3.15}}}, "structure": {"cell": {"a": 4.761, "b": 4.803, "c": 9.582}, "sites": [["V", "2m", 0, 0.2515, 0], ["V", "2n", 0, 0.2504, 0.5], ["V", "2s", 0.5, 0, 0.1245], ["V", "2s", 0.5, 0, 0.3729], ["V", "4x", 0.2514, 0.5, 0.2498], ["Zn", "1f", 0.5, 0.5, 0], ["Zn", "2q", 0, 0, 0.2502], ["Ga", "1h", 0.5, 0.5, 0.5]], "relaxed_in": "r²SCAN", "starting_structure": "a calculated one from the Alexandria database"}, "ground_state": {"method": "r²SCAN", "program": "dft", "energy_above_hull_meV_per_atom": 32, "magnetic_order": "antiferromagnetic"}, "notes_on_the_results": {"notes": ["By Löwdin's projections, Ga's p orbital along the axis of Vzz holds 1.00 electrons, and the two across it 1.01 each on average. These counts move charge from anions to cations, so they compare only between sites with like neighbours, and to about 0.03 electron. In our tests an imbalance of under 0.2 electron followed the gradient poorly.", "At V1, V2, V3, V4, V5, Zn1 and Zn2, a coarser mesh of k-points may change the gradient by up to a quarter, or by 0.04 × 10²¹ V/m² where it is small.", "Where the asymmetry is near 1, Vzz's sign and axis say little.", "The remaining notes are on the crystal's structure and ground state.", "In its magnetic order, a distortion shifts atoms by up to 0.09 Å, which is averaged out in the structure that is given."]}, "run_times": {"this_property": ["r²SCAN single point with electric field gradients, 2 runs (16 atoms, spin-polarised): 2.1 min (420 k-points) and 4.5 min (900 k-points) on 16 vCPUs (AMD EPYC).", "r²SCAN single point (16 atoms, 448 k-points, spin-polarised): 6.0 min on 16 vCPUs (Intel Xeon).", "Together these used 3.4 vCPU-hours."]}}